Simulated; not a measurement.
{"title": "H₂O breaking the Si–Si back bond of (*Si)₃SiCl, on Si(111), with one H on each top Si atom", "sort": "cleavage of a back bond", "process": "chemical etching, by neutral molecules or atoms in a vacuum, with no ions, light or solvent", "equation": "(*Si)₃SiCl + H₂O(g) → (*Si)₂SiCl(OH) + *SiH", "notation": "A star marks an atom that is bound to the rest of the solid, a dot a dangling bond, and (g) one molecule or atom in the gas.", "surface": "Si(111), with one H on each top Si atom. On the reacting Si atom, Cl took the place of H.", "molecules": ["H₂O, water"], "series": [{"series": "A molecule breaks one of a surface atom's bonds (the proton's relay: none; the surface: Si(111), with one H on each top Si atom; the site: 1; the bond: to *Si (a back bond); the atom's end groups: Cl; the atom's bonds to the solid: 3)", "what_changes": "the etchant", "here": "H₂O"}, {"series": "A molecule breaks one of a surface atom's bonds (the etchant: H₂O; the proton's relay: none; the surface: Si(111), with one H on each top Si atom; the site: 1; the bond: to *Si (a back bond); the atom's bonds to the solid: 3)", "what_changes": "the atom's end groups", "here": "Cl"}, {"series": "A molecule breaks one of a surface atom's bonds (the etchant: H₂O; the proton's relay: none; the atom's end groups: Cl; the atom's bonds to the solid: 3; the kind of bond: one to the solid)", "what_changes": "the surface and its site, and where an atom has unlike bonds the one that breaks", "here": "Si(111), with one H on each top Si atom; site 1; (*Si)₃SiCl; bond to *Si (a back bond)"}], "method": {"slab": "The slab was cut from the bulk crystal, with 3 bilayers and an H-capped back. The lowest bilayer and its H are held. For this record DFT relaxed all but the 27 held atoms of the slab's 72 (Si₅₄H₁₇Cl), in a periodic cell of 11.53 by 11.53 Å at 120° (1.15 nm²) that is 27.5 Å high. The cell's sides and the held atoms' places were set beforehand, with our DFT code, another plane-wave PAW code.", "dft": "Plane-wave PAW DFT in VASP 6.6.1, with a cutoff of 500 eV, a 2×2 mesh of k-points shifted from Γ by 0.5 and 0.5 of a step, Gaussian smearing of 0.01 eV and a dipole correction. Each gas is one molecule in a box, at the same cutoff. The PAW datasets are VASP's Cl_h, H_GW, O_GW_new and Si, whose projectors are applied in real space on slabs. Structures were converged on r²SCAN+rVV10's own forces, to 0.03 eV/Å unless a doubt says otherwise, by our optimiser, in which a learned potential only chooses the next point. Each energy is then a single point from a fresh start, with its total moment held at a whole number. Where a closed shell on a slab had orbitals that polarise easily, or a narrow gap, a start with opposed moments was tried too, and a triplet if that won, if the gap was narrow or, in r²SCAN+rVV10, if one atom had filled and empty levels close together. A molecule with a small gap was tried at other total moments. Other methods began from r²SCAN+rVV10's moments, and on a slab kept an open shell's total. The lowest state is given, and that search can miss a lower one. The values in HSE06-D3(BJ), rev-vdW-DF2 and RPBE are such single points on r²SCAN+rVV10's structures, and not those methods' own minima or saddles. RPBE has no dispersion term, so can put a state that dispersion binds, as it does a large adsorbed molecule, far too high. Short launches in RPBE start each run, seed its spins, and print the charges of r²SCAN+rVV10's orbitals, which they then hold still. Their energies and forces, of which VASP can warn, aren't used. HSE06's exact exchange is on VASP's coarser grid (PRECFOCK = Fast), which by an estimate puts about 1% of such cases off by 0.02 to 0.05 eV, or over 10% of a small value.", "search": "Paths were searched with the potential PET-MAD (PET-MAD-S 1.6, learned from r²SCAN without spin), with D3(BJ) added. From 3 choices of reacting atoms it relaxed 101 poses with the bonds half made, tried to climb from 7 of them to saddles, and drove the bonds from 10 other starts, and found 17 paths, repeats included. 3 of the lowest paths were then tried in DFT. The record gives one that runs downhill from the gas if there is one, and otherwise the lowest, preferring those without side reactions. Each saddle has a negative curvature in DFT, and was followed down on both sides. A lower path, or another reaction altogether, may exist. Any barrier between the gas and the path's start wasn't searched for in DFT. Beside those counts, a second search from 26 new starts, with another learned potential, offered DFT one further path. The lowest product was also sought by a second search, from new starts.", "clusters": "A value “on a cluster” is the slab's in HSE06-D3(BJ), plus the named method's less HSE06-D3(BJ)'s on H17ClOSi7, which is cut from each structure around the reacting atoms, with H on its 13 cut bonds. A gas is its own cluster. Those runs are PySCF's, all-electron and scalar-relativistic (X2C), with density fitting and no counterpoise correction. The functionals are in x2c-TZVPPall with added diffuse functions, and the VV10 and rVV10 terms are evaluated on densities that were converged without them. CCSD(T) is on restricted Hartree–Fock orbitals in x2c-TZVPPall, with a frozen core, and without the empty natural orbitals that MP2 and HSE06 hardly fill. MP2 adds those orbitals and the step to x2c-QZVPPall with diffuse functions, without extrapolating. Whatever the cluster leaves out, such as most of a molecule's binding by dispersion, stays the hybrid's. As a test of the cut, the change from r²SCAN+rVV10 to HSE06-D3(BJ) in the barrier differs by 0.02 eV between cluster and slab, or 1% of that value. In six steps of deposition, ωB97M-V's values on a cluster lay a mean 0.07 eV (6%) from its values on the whole slab in our DFT code, mostly binding more, and 0.19 eV (25%) for one adsorption.", "zero_point_terms": "They are harmonic, from the vibrations of 13 atoms at and around the reacting bonds, with all the others held. DFT's are from central differences of 0.03 Å, which soften the turning of an X–H, so that a free H₂'s or HF's reads up to about 200i cm⁻¹. "}, "known_errors": ["Where 17 saddles from the same search were set against experiments, mostly for small molecules on silicon and metals, r²SCAN+rVV10's energy from the gas was off by 0.38 eV on average (70% of their mean size), and too low in 16. Against seven measured activation energies of eliminations from silanes, halodisilanes and germanes in the gas, r²SCAN+rVV10 with zero-point terms was off by 0.18 eV on average (8%), and missed our mark on the changes between like reactions (0.28 eV off, or about 100% of their mean size). On those molecules ωB97M-V (7%) and CCSD(T) (5%) met our marks. The highest step of one atom's removal didn't predict the measured activation energies of eight whole etches of Si and SiO₂, and missed our mark. Three of those, all by halogens or their atoms, had a stage for which no path to a stable product was found, and the other five were off by 0.8 eV on average (about 80%). These checks, and any counts of repeated searches, are from calculations in our DFT code, another code. The quickest 26 of 28 steps that were searched afresh in both codes had the same sort of outcome, though in one a search found only a part of the path. Their r²SCAN+rVV10 barriers and other energies differed by a mean 0.018 eV (under 2%), and by at most 0.05 eV but for two reaction energies (0.13 and 0.28 eV), whose searches probably found different products. The other 2 weren't compared.", "In a random 44 steps with a whole barrier, a harder search from another seed moved that by a mean 0.04 eV (3%), and lowered no highest saddle by over 0.05 eV, but in two it found only a barrier 0.3 or 0.5 eV (5 or 48%) higher. Of eight with a partial or stray path, it lowered one by 1.05 eV (75% of those barriers' mean). Of 11 with no barrier, it gave a saddle in one. ", "Energies are electronic ones, extrapolated to no smearing, with no zero-point, thermal or entropy terms and no spin–orbit coupling. They hold for this slab and coverage, and the slab's size wasn't varied for this case."], "reacting_bonds": {"mechanism_searched": "The reacting Si atom gains OH, and the Si atom from which it parts gains H.", "site_and_mechanism": "directly", "bonds_to_form": ["Si46–O73", "Si37–H74"], "bonds_to_break": ["O73–H74", "Si46–Si37"]}, "outcome": "One saddle was found on the path.", "values": [{"quantity": "barrier", "definition": "The energy of the saddle less that of the path's start.", "eV": {"r²SCAN+rVV10": 1.97, "CCSD(T) on a cluster": 2.28, "HSE06-D3(BJ)": 2.13, "rev-vdW-DF2": 1.93, "RPBE": 2.31, "ωB97M-V on a cluster": 2.16}, "agreement": "The slab's 3 methods with dispersion span 0.20 eV, or 10% of r²SCAN+rVV10's value.", "zero_point_term_to_add_eV": {"r²SCAN+rVV10": -0.1}}, {"quantity": "saddle's energy from the gas", "definition": "The energy of the saddle less that of the reactants apart. It's negative where the saddle lies below the gas's level.", "eV": {"r²SCAN+rVV10": 1.81, "CCSD(T) on a cluster": 2.14, "HSE06-D3(BJ)": 1.97, "rev-vdW-DF2": 1.78, "RPBE": 2.33, "ωB97M-V on a cluster": 2.01}, "agreement": "The slab's 3 methods with dispersion agree on the sign, and span 0.19 eV, or 10% of r²SCAN+rVV10's value. RPBE, without dispersion, has the same sign as r²SCAN+rVV10.", "zero_point_term_to_add_eV": {"r²SCAN+rVV10": -0.07}}, {"quantity": "reverse barrier", "definition": "The energy of the saddle less that of the path's end.", "eV": {"r²SCAN+rVV10": 1.75, "CCSD(T) on a cluster": 2.0, "HSE06-D3(BJ)": 1.75, "rev-vdW-DF2": 1.66, "RPBE": 1.65, "ωB97M-V on a cluster": 1.98}, "agreement": "The slab's 3 methods with dispersion span 0.09 eV, or 5% of r²SCAN+rVV10's value.", "zero_point_term_to_add_eV": {"r²SCAN+rVV10": -0.1}}, {"quantity": "adsorption energy", "definition": "The energy of the path's start less that of the reactants apart. It's negative where the gas binds, before it reacts. Only places near the reacting sites were searched.", "eV": {"r²SCAN+rVV10": -0.16, "CCSD(T) on a cluster": -0.14, "HSE06-D3(BJ)": -0.15, "rev-vdW-DF2": -0.15, "RPBE": 0.02, "ωB97M-V on a cluster": -0.15}, "agreement": "The slab's 3 methods with dispersion agree on the sign, and span 0.01 eV, or 6% of r²SCAN+rVV10's value.", "zero_point_term_to_add_eV": {"r²SCAN+rVV10": 0.03}}, {"quantity": "reaction energy", "definition": "The energy of the path's end less that of the reactants apart. It's negative where the step releases energy. The product is the minimum in which this path ends, and may not be the lowest.", "eV": {"r²SCAN+rVV10": 0.06, "CCSD(T) on a cluster": 0.15, "HSE06-D3(BJ)": 0.22, "rev-vdW-DF2": 0.12, "RPBE": 0.68, "ωB97M-V on a cluster": 0.03}, "agreement": "The slab's 3 methods with dispersion agree on the sign, and span 0.16 eV. RPBE, without dispersion, has the same sign as r²SCAN+rVV10.", "zero_point_term_to_add_eV": {"r²SCAN+rVV10": 0.03}}], "rate_constants": {"about": "log₁₀ of rates in s⁻¹ over one saddle at one site, by harmonic transition-state theory. Each takes its method's energies, and r²SCAN+rVV10's quantum vibrations of the atoms that the zero-point terms cover, with those under 50 cm⁻¹ raised to that. The spread is that of the methods with dispersion. It isn't the whole error, since tunnelling, other paths, anharmonic motion and the other atoms' entropy are left out. None is given where a barrier is too low for the theory, or from a molecule that the method binds by under 3kT. They haven't been checked against measurements, and aren't rates of growth or etching.", "tables": [{"of": "From the gas over the saddle. It's for a free site and an ideal gas at 1 Torr, and holds while adsorbed molecules mostly desorb again. None is given where they would mostly fill the site.", "rates": [{"celsius": 25, "log10_per_second": {"r²SCAN+rVV10": -26.9, "CCSD(T) on a cluster": -32.6, "HSE06-D3(BJ)": -29.7, "rev-vdW-DF2": -26.4, "RPBE": -35.8, "ωB97M-V on a cluster": -30.3}, "spread_in_decades": 6.2}, {"celsius": 250, "log10_per_second": {"r²SCAN+rVV10": -14.4, "CCSD(T) on a cluster": -17.6, "HSE06-D3(BJ)": -16.0, "rev-vdW-DF2": -14.1, "RPBE": -19.4, "ωB97M-V on a cluster": -16.4}, "spread_in_decades": 3.5}, {"celsius": 600, "log10_per_second": {"r²SCAN+rVV10": -7.6, "CCSD(T) on a cluster": -9.5, "HSE06-D3(BJ)": -8.5, "rev-vdW-DF2": -7.4, "RPBE": -10.6, "ωB97M-V on a cluster": -8.7}, "spread_in_decades": 2.1}]}, {"of": "From the path's start over the saddle. The molecule can desorb instead, so this doesn't rank gases by how readily they react.", "rates": [{"celsius": 25, "log10_per_second": {"r²SCAN+rVV10": -20.9, "CCSD(T) on a cluster": -26.1, "HSE06-D3(BJ)": -23.5, "rev-vdW-DF2": -20.2, "RPBE": null, "ωB97M-V on a cluster": -24.1}, "spread_in_decades": 5.9}]}, {"of": "Backwards from the path's end over the saddle.", "rates": [{"celsius": 25, "log10_per_second": {"r²SCAN+rVV10": -15.1, "CCSD(T) on a cluster": -19.3, "HSE06-D3(BJ)": -15.2, "rev-vdW-DF2": -13.5, "RPBE": -13.4, "ωB97M-V on a cluster": -19.0}, "spread_in_decades": 5.8}, {"celsius": 250, "log10_per_second": {"r²SCAN+rVV10": -2.9, "CCSD(T) on a cluster": -5.3, "HSE06-D3(BJ)": -2.9, "rev-vdW-DF2": -2.0, "RPBE": -1.9, "ωB97M-V on a cluster": -5.1}, "spread_in_decades": 3.3}, {"celsius": 600, "log10_per_second": {"r²SCAN+rVV10": 3.6, "CCSD(T) on a cluster": 2.2, "HSE06-D3(BJ)": 3.6, "rev-vdW-DF2": 4.2, "RPBE": 4.2, "ωB97M-V on a cluster": 2.3}, "spread_in_decades": 2.0}]}]}, "notes": ["A separate search over sites and conformers found no product of this equation alone that lies more than 0.05 eV below this path's."], "states": {"about": "All of these are r²SCAN+rVV10's, unless a key names another method. An atom's number is its place in the cell, and a bonded neighbour is any atom within about 1.3 times the sum of the covalent radii, which at a saddle can be a mere contact. Energies count from the surface before the step, with any arriving gas far away. An imaginary wavenumber is from DFT's curvature along a direction that the optimiser's model gave, so its size is roughly a lower limit. Stiff vibrations are the harmonic ones above 1300 cm⁻¹, of the atoms around the reacting bonds alone. A slab's gap and edges are those of the whole thin slab at its k-points, surface states and underside included, so they aren't the material's own. Those points omit Γ, so they can overstate even the slab's gap, and serve only to compare states. Where a molecule has no bound empty level, its LUMO is a state of its box. The dipole is the whole cell's, and is positive where its positive end is on top. Bader's charges are left out where their basins were doubtful, and on a slab with covalent bonds between like atoms, where their signs can mislead. Hirshfeld's are on another scale, and are usually several times smaller. ", "in_order": [{"state": "the surface before the step", "is": "a minimum", "lengths_Å": {"Si46–Si37": 2.34}, "stiff_vibrations_per_cm": [2150, 2153], "bonded_neighbours_Å": {"Si37": "Si46 2.34, Si50 2.35, Si49 2.35, Si31 2.35", "Si46": "Cl72 2.09, Si37 2.34, Si45 2.34, Si43 2.35"}, "hirshfeld_charges_e": {"Si37": -0.01, "Si46": 0.09}, "gap_eV": {"r²SCAN+rVV10": 1.43, "HSE06-D3(BJ)": 1.85}, "band_edges_from_the_vacuum_eV": {"r²SCAN+rVV10": {"highest_filled": -5.26, "lowest_empty": -3.83}, "HSE06-D3(BJ)": {"highest_filled": -5.5, "lowest_empty": -3.65}}, "dipole_e_Å": -0.13}, {"state": "the arriving gas", "is": "a molecule of H₂O", "lengths_Å": {"O73–H74": 0.96}, "stiff_vibrations_per_cm": [1629, 3778, 3882], "bonded_neighbours_Å": {"O73": "H74 0.96, H75 0.96", "H74": "O73 0.96"}, "hirshfeld_charges_e": {"O73": -0.31, "H74": 0.15}, "homo_lumo_gap_eV": {"r²SCAN+rVV10": 7.19, "HSE06-D3(BJ)": 7.95}}, {"state": "the path's start", "is": "a minimum", "energy_eV": -0.16, "lengths_Å": {"Si46–O73": 4.97, "Si37–H74": 5.94, "O73–H74": 0.96, "Si46–Si37": 2.34}, "stiff_vibrations_per_cm": [1630, 2149, 2185, 3745, 3852], "bonded_neighbours_Å": {"Si37": "Si46 2.34, Si49 2.35, Si50 2.35, Si31 2.35", "Si46": "Cl72 2.10, Si37 2.34, Si45 2.34, Si43 2.35", "O73": "H74 0.96, H75 0.96", "H74": "O73 0.96"}, "hirshfeld_charges_e": {"Si37": -0.01, "Si46": 0.09, "O73": -0.29, "H74": 0.16}, "gap_eV": {"r²SCAN+rVV10": 1.42, "HSE06-D3(BJ)": 1.85}, "dipole_e_Å": -0.04}, {"state": "the saddle", "is": "a saddle", "energy_eV": 1.81, "lengths_Å": {"Si46–O73": 1.77, "Si37–H74": 1.74, "O73–H74": 1.2, "Si46–Si37": 3.0}, "angles_deg": {"H74–O73–Si46": 84, "Si37–Si46–O73": 68, "O73–H74–Si37": 153, "Si46–Si37–H74": 41}, "imaginary_wavenumber_per_cm": 1022, "stiff_vibrations_per_cm": [1423, 2118, 2144, 3635], "bonded_neighbours_Å": {"Si37": "H74 1.74, Si31 2.32, Si50 2.33, Si49 2.35", "Si46": "O73 1.77, Cl72 2.16, Si43 2.35, Si45 2.35", "O73": "H75 0.97, H74 1.20, Si46 1.77", "H74": "O73 1.20, Si37 1.74"}, "hirshfeld_charges_e": {"Si37": -0.04, "Si46": 0.2, "O73": -0.17, "H74": 0.04}, "gap_eV": {"r²SCAN+rVV10": 1.35, "HSE06-D3(BJ)": 1.77}, "dipole_e_Å": 0.06}, {"state": "the path's end", "is": "a minimum", "energy_eV": 0.06, "lengths_Å": {"Si46–O73": 1.67, "Si37–H74": 1.51, "O73–H74": 2.29, "Si46–Si37": 3.19}, "stiff_vibrations_per_cm": [2007, 2163, 2167, 3796], "bonded_neighbours_Å": {"Si37": "H74 1.51, Si31 2.31, Si50 2.33, Si49 2.33", "Si46": "O73 1.67, Cl72 2.13, Si43 2.38, Si45 2.38", "O73": "H75 0.96, Si46 1.67", "H74": "Si37 1.51"}, "hirshfeld_charges_e": {"Si37": 0.07, "Si46": 0.23, "O73": -0.27, "H74": -0.09}, "gap_eV": {"r²SCAN+rVV10": 1.49, "HSE06-D3(BJ)": 1.91}, "dipole_e_Å": 0.0}]}, "structures": {"about": "Positions in Å of the reacting groups and the atoms that hold them, with the vacuum along +z. The minima and saddles are r²SCAN+rVV10's. The slab is periodic in its plane, so two bonded atoms may be printed a cell apart.", "the path's start": "Si31 5.77 5.55 11.40; Si37 5.78 5.56 13.75; Si43 1.92 5.55 13.77; Si45 3.84 2.20 13.75; Si46 3.86 4.43 14.48; Si49 7.70 4.45 14.54; Si50 5.77 7.77 14.53; Cl72 3.90 4.42 16.58; O73 7.16 2.68 17.76; H74 6.93 1.91 18.30; H75 6.30 3.09 17.56", "the saddle": "Si31 5.76 5.52 11.36; Si37 5.75 5.54 13.68; Si43 1.88 5.57 13.86; Si45 3.81 2.18 13.85; Si46 3.41 4.20 15.00; Si49 7.71 4.50 14.43; Si50 5.79 7.73 14.46; Cl72 2.24 3.51 16.68; O73 4.59 4.77 16.18; H74 5.31 4.88 15.23; H75 4.75 4.17 16.93", "the path's end": "Si31 5.83 5.59 11.29; Si37 5.84 5.59 13.60; Si43 1.84 5.51 13.89; Si45 3.77 2.17 13.89; Si46 3.40 4.18 15.10; Si49 7.64 4.41 14.49; Si50 5.72 7.73 14.49; Cl72 2.30 3.54 16.80; O73 4.64 4.90 15.96; H74 4.54 4.83 13.67; H75 4.52 4.82 16.91"}, "run_times": ["search for the step's paths with the learned potential PET-MAD and D3(BJ) (75 atoms): 828 s on 16 vCPUs (AMD EPYC).", "starts for a second search with the learned potential PET-MAD and D3(BJ) (75 atoms): 133 s on 8 vCPUs (AMD EPYC).", "searches for saddles and their ends with a learned potential, and not DFT (75 atoms): 25 s on one shared H100.", "single points on a second search's paths with the learned potential PET-MAD and D3(BJ) (75 atoms): 27 s on 4 vCPUs (AMD EPYC).", "search for the lowest product with the learned potential PET-MAD and D3(BJ) (75 atoms): 238 s on 16 vCPUs (AMD EPYC).", "first guesses at the step's saddles with the learned potential PET-MAD and D3(BJ) (75 atoms): 226 s on 16 vCPUs (AMD EPYC).", "relaxations with a learned potential, and not DFT (75 atoms): 58 s on one shared H100.", "checks of the proposed structures with the learned potential PET-MAD and D3(BJ) (75 atoms): 13 s on 8 vCPUs (AMD EPYC).", "single points of a molecule or a capped cluster in HSE06-D3(BJ), ωB97M-V, r²SCAN+rVV10, in a triple-zeta basis, in PySCF, 5 runs (3 to 26 atoms): 12 to 253 s each on 8 vCPUs (AMD EPYC).", "CCSD(T) of a molecule or a capped cluster in a triple-zeta basis, with MP2 in a quadruple-zeta one, in PySCF, 4 runs (23 to 26 atoms): 544 to 1,367 s each on 16 vCPUs (AMD EPYC, Intel Xeon).", "CCSD(T) of a molecule or a capped cluster in a triple-zeta basis, with MP2 in a quadruple-zeta one, in PySCF (3 atoms): 6 s on 8 vCPUs (AMD EPYC)."]}